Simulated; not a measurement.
{"formula": "Dy11Ni4In9", "space_group": "Cmmm", "property": "electric field gradients and quadrupole couplings", "method": {"name": "r²SCAN", "program": "our DFT code", "known_error": "In our tests on 74 crystals, 83 quadrupole couplings of various elements lay typically 10% from the measured ones, and within 25% four times in five, though small ones can be far off."}, "notes": ["The gradients are for atoms at rest. Vzz is the tensor's principal value of largest size. A coupling is the size of eQVzz/h, for the isotope's tabulated quadrupole moment Q (Stone, IAEA, INDC(NDS)-0833, 2021). A site's number counts its element's sites in the structure's order.", "Spin–orbit coupling is left out, which can move the gradients at and beside In. In our tests it moved some heavy elements' by next to nothing, and Bi's in Bi₂Se₃ by over half.", "The gradient at Ni is less sure than the known error says. In our repeats of gradients over 0.3 × 10²¹ V/m² that passed our other checks, our DFT code's and VASP's sizes differed by over a quarter at 17 of 48 sites of Ni and 12 of 44 of Ir, against 4% of all others.", "In our tests on five metals of lanthanides with 4f in the core, each relaxed in both codes, our DFT code's and VASP's gradients at atoms other than the lanthanide and Pt differed by up to a quarter, and small ones and their asymmetries by more.", "Any hyperfine field from the 4f moments of Dy is left out.", "The remaining notes are on the crystal's structure and ground state.", "Dy is calculated as trivalent, with its 4f electrons held in the core, so their moment and levels are left out. Its PAW file is pslibrary's, regenerated with an added f projector that was set by agreement with VASP."], "caution": "Some of these results are doubtful; see the notes after them.", "values": {"sites": {"Dy1": {"Vzz_1e21_V_per_m2": null}, "Dy2": {"Vzz_1e21_V_per_m2": null}, "Dy3": {"Vzz_1e21_V_per_m2": null}, "Dy4": {"Vzz_1e21_V_per_m2": null}, "Dy5": {"Vzz_1e21_V_per_m2": null}, "Ni": {"Vzz_1e21_V_per_m2": 5.89, "asymmetry": 0.61, "isotope": "61Ni", "quadrupole_coupling_size_MHz": 23.1, "highest_NQR_line_MHz": 12.2}, "In1": {"Vzz_1e21_V_per_m2": 7.42, "asymmetry": 0.01, "Vzz_axis": "along c", "isotope": "115In", "quadrupole_coupling_size_MHz": 138, "highest_NQR_line_MHz": 23.1}, "In2": {"Vzz_1e21_V_per_m2": -7.07, "asymmetry": 0.9, "Vzz_axis": "towards a neighbouring Ni", "isotope": "115In", "quadrupole_coupling_size_MHz": 132, "highest_NQR_line_MHz": 20.5}, "In3": {"Vzz_1e21_V_per_m2": -7.89, "asymmetry": 0.63, "Vzz_axis": "towards a neighbouring Ni", "isotope": "115In", "quadrupole_coupling_size_MHz": 147, "highest_NQR_line_MHz": 23.8}}}, "structure": {"cell": {"a": 14.349, "b": 21.542, "c": 3.62}, "sites": [["Dy", "2a", 0, 0, 0], ["Dy", "4g", 0.3124, 0, 0], ["Dy", "4i", 0, 0.1609, 0], ["Dy", "4i", 0, 0.3745, 0], ["Dy", "8p", 0.2486, 0.1684, 0], ["Ni", "8q", 0.1518, 0.399, 0.5], ["In", "2c", 0.5, 0, 0.5], ["In", "8q", 0.1044, 0.2635, 0.5], ["In", "8q", 0.1487, 0.0708, 0.5]], "relaxed_in": "r²SCAN", "starting_structure": "a calculated one from the Materials Project"}, "ground_state": {"method": "r²SCAN", "program": "our DFT code", "energy_above_hull_meV_per_atom": 0, "magnetic_order_without_4f_moments": "none"}, "notes_on_the_results": {"notes": ["In 10²¹ V/m², Vzz comes out as +8.41 (asymmetry 0.97) at Dy1, +9.9 (asymmetry 0.66) at Dy2, +2.69 (asymmetry 0.90) at Dy3, +10.5 (asymmetry 0.61) at Dy4 and −4.0 (asymmetry 0.96) at Dy5. That isn't given as a value, since the 4f electrons are frozen as a round shell, which leaves out their own gradient.", "By Löwdin's projections, In1's p orbital along the axis of Vzz holds 0.73 electrons, and the two across it 0.92 each on average; In2's p orbital along the axis of Vzz holds 0.88 electrons, and the two across it 0.77 each on average; In3's p orbital along the axis of Vzz holds 0.88 electrons, and the two across it 0.76 each on average. These counts move charge from anions to cations, so they compare only between sites with like neighbours, and to about 0.03 electron. In our tests an imbalance of under 0.2 electron followed the gradient poorly.", "At Ni, a coarser mesh of k-points may change the gradient by up to a quarter, or by 0.04 × 10²¹ V/m² where it is small.", "Where the asymmetry is near 1, Vzz's sign and axis say little."]}, "run_times": {"this_property": ["Our DFT code, r²SCAN single point with electric field gradients, 2 runs (24 atoms): 27 s (168 k-points) and 72 s (330 k-points) on 16 vCPUs (AMD EPYC).", "Our DFT code, r²SCAN single point (24 atoms, 168 k-points): 52 s on 16 vCPUs (AMD EPYC).", "Together these used 40 vCPU-minutes."]}}